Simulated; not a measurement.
{"formula": "Ag4HgGe2S7", "space_group": "Cc", "property": "spin–orbit splittings at the band edges", "method": {"name": "r²SCAN with spin–orbit coupling", "program": "dft", "known_error": "In our tests on 11 semiconductors with no atom heavier than tellurium, r²SCAN's split-off energies were typically 5% under the measured ones (in Carrier and Wei, arXiv:cond-mat/0403409), while its gaps are usually too narrow, and its spin splittings have had only one test against measurement (Sakano et al., arXiv:1205.3005)."}, "notes": ["The bands, and so the gap, were made self-consistent with spin–orbit coupling, with no atom moved.", "Coordinates of k are in the reciprocal axes of the conventional cell.", "The remaining notes are on the crystal's structure and ground state.", "r²SCAN puts Cu's and Ag's filled d levels too high, so such a compound's gap is typically 0.6 to 1.1 eV too narrow, and can close."], "structure": {"cell": {"a": 17.621, "b": 6.818, "c": 10.585, "beta": 92.79}, "sites": [["Ag", "4a", 0, 0.1067, 0], ["Ag", "4a", 0.0644, 0.2815, 0.3645], ["Ag", "4a", 0.2144, 0.3136, 0.0716], ["Ag", "4a", 0.2775, 0.1711, 0.4555], ["Hg", "4a", 0.4293, 0.1648, 0.186], ["Ge", "4a", 0.1385, 0.179, 0.7119], ["Ge", "4a", 0.3487, 0.3291, 0.7844], ["S", "4a", 0.0495, 0.3299, 0.8215], ["S", "4a", 0.1074, 0.1254, 0.1683], ["S", "4a", 0.1638, 0.3384, 0.5404], ["S", "4a", 0.2439, 0.1703, 0.8556], ["S", "4a", 0.3147, 0.3594, 0.2522], ["S", "4a", 0.3902, 0.1855, 0.6122], ["S", "4a", 0.4342, 0.2882, 0.9418]], "relaxed_in": "r²SCAN", "starting_structure": "a calculated one from the Materials Project"}, "values": {"r²SCAN_gap_without_the_coupling_eV": 0.92, "r²SCAN_gap_with_the_coupling_eV": 0.91, "valence_top_at": "near k = (0.04, 0.54, 0)", "conduction_bottom_at": "Γ", "valence_spin_splitting_meV": 6, "conduction_spin_splitting_meV": 0, "conduction_spin_splitting_coefficient_α_eV_Å": "under 0.05"}, "ground_state": {"method": "r²SCAN", "program": "dft", "energy_above_hull_meV_per_atom": 3, "magnetic_order": "none"}, "notes_on_the_results": {"notes": ["Without the coupling, neither edge is a threefold level that lies clear of the other bands, so no split-off energy is given.", "Spins at the valence edge: the band's two branches lie 6.3 meV apart. The edge lies 0.168 Å⁻¹ from the zone-boundary point k = (0.5, 0.5, 0), where time reversal makes them meet, and 17 meV higher than the band there. That is more than the splitting, so the edge has been moved by something else, and no linear coefficient describes it. Close to that point the band's branches part by 2αk, with α of 0.06 eV Å roughly along [0 3 −1] and next to nothing across it, which doesn't count as the edge's.", "Spins at the conduction edge: the band's two branches lie within 1 meV of each other. Near Γ they have no splitting that is linear in k, or one with a coefficient under 0.05 eV Å. The fit gives about 0.038, which is too small to be resolved here."]}, "run_times": {"this_property": ["r²SCAN+SOC single point with band energies (28 atoms, 24 k-points, with a search for the band edges over many further k-points): 3.0 min on 16 vCPUs (AMD EPYC)."]}}